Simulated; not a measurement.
{"formula": "LiBe2AlS4", "space_group": "I-42m", "property": "spin–orbit splittings at the band edges", "method": {"name": "r²SCAN with spin–orbit coupling", "program": "dft", "known_error": "In our tests on 11 semiconductors with no atom heavier than tellurium, r²SCAN's split-off energies were typically 5% under the measured ones (in Carrier and Wei, arXiv:cond-mat/0403409), while its gaps are usually too narrow, and its spin splittings have had only one test against measurement (Sakano et al., arXiv:1205.3005)."}, "notes": ["The bands, and so the gap, were made self-consistent with spin–orbit coupling, with no atom moved.", "The remaining notes are on the crystal's structure and ground state.", "The gap in r²SCAN is typically 20 to 30% too narrow, by our tests."], "structure": {"cell": {"a": 5.103, "c": 10.278}, "sites": [["Li", "2a", 0, 0, 0], ["Be", "4d", 0, 0.5, 0.25], ["Al", "2b", 0, 0, 0.5], ["S", "8i", 0.2441, 0.2441, 0.3632]], "relaxed_in": "r²SCAN", "starting_structure": "a calculated one from the Alexandria database"}, "values": {"r²SCAN_gap_without_the_coupling_eV": 3.7, "r²SCAN_gap_with_the_coupling_eV": 3.68, "valence_top_at": "Γ", "conduction_bottom_at": "Γ", "valence_split_off_energy_eV": 0.086, "valence_spin_splitting_meV": 0, "valence_spin_splitting_coefficient_α_eV_Å": "under 0.05", "conduction_spin_splitting_meV": 0, "conduction_spin_splitting_coefficient_α_eV_Å": "under 0.05"}, "ground_state": {"method": "r²SCAN", "program": "dft", "energy_above_hull_meV_per_atom": 56, "magnetic_order": "none"}, "notes_on_the_results": {"notes": ["Without the coupling, the valence edge at Γ has three levels within 123 meV. With it, the second pair of levels there lies 41 meV lower than the first, and the third 166 meV lower. That fits one threefold level which the crystal field has split, with a split-off energy of 86 meV, though the levels' orbitals weren't examined.", "Without the coupling, the conduction edge isn't a threefold level that lies clear of the other bands, so it gets no split-off energy.", "Spins at the valence edge: the band's two branches lie within 1 meV of each other. Near Γ they have no splitting that is linear in k, or one with a coefficient under 0.05 eV Å.", "Spins at the conduction edge: the band's two branches lie within 1 meV of each other. Near Γ they have no splitting that is linear in k, or one with a coefficient under 0.05 eV Å."]}, "run_times": {"this_property": ["r²SCAN+SOC single point with band energies (8 atoms, 75 k-points, with a search for the band edges over many further k-points): 10 s on 16 vCPUs (Intel Xeon)."]}}